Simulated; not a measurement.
{"formula": "CaYGa3O7", "space_group": "Cmm2", "property": "spin–orbit splittings at the band edges", "method": {"name": "r²SCAN with spin–orbit coupling", "program": "dft", "known_error": "In our tests on 11 semiconductors with no atom heavier than tellurium, r²SCAN's split-off energies were typically 5% under the measured ones (in Carrier and Wei, arXiv:cond-mat/0403409), while its gaps are usually too narrow, and its spin splittings have had only one test against measurement (Sakano et al., arXiv:1205.3005)."}, "notes": ["The bands, and so the gap, were made self-consistent with spin–orbit coupling, with no atom moved.", "The remaining notes are on the crystal's structure and ground state.", "The gap in r²SCAN is typically 20 to 30% too narrow, by our tests."], "structure": {"cell": {"a": 11.045, "b": 11.114, "c": 5.171}, "sites": [["Ca", "4e", 0, 0.1597, 0], ["Y", "4d", 0.34, 0, 0.0342], ["Ga", "4c", 0.25, 0.25, 0.5185], ["Ga", "4d", 0.1468, 0, 0.4797], ["Ga", "4e", 0, 0.3559, 0.5549], ["O", "2a", 0, 0, 0.3177], ["O", "2b", 0, 0.5, 0.7343], ["O", "4d", 0.1522, 0, 0.8262], ["O", "4e", 0, 0.3708, 0.2077], ["O", "8f", 0.1248, 0.2853, 0.734], ["O", "8f", 0.2253, 0.1222, 0.3011]], "relaxed_in": "r²SCAN", "starting_structure": "a calculated one from the Materials Project"}, "values": {"r²SCAN_gap_without_the_coupling_eV": 3.89, "r²SCAN_gap_with_the_coupling_eV": 3.89, "valence_top_at": "Γ", "conduction_bottom_at": "Γ", "valence_spin_splitting_meV": 0, "valence_spin_splitting_coefficient_α_eV_Å": "under 0.05", "conduction_spin_splitting_meV": 0, "conduction_spin_splitting_coefficient_α_eV_Å": "under 0.05"}, "ground_state": {"method": "r²SCAN", "program": "dft", "energy_above_hull_meV_per_atom": 57, "magnetic_order": "none"}, "notes_on_the_results": {"notes": ["Without the coupling, neither edge is a threefold level that lies clear of the other bands, so no split-off energy is given.", "Spins at the valence edge: the band's two branches lie within 1 meV of each other. Near Γ they have no splitting that is linear in k, or one with a coefficient under 0.05 eV Å. The fit gives about 0.007, which is too small to be resolved here.", "Spins at the conduction edge: the band's two branches lie within 1 meV of each other. Near Γ they have no splitting that is linear in k, or one with a coefficient under 0.05 eV Å."]}, "run_times": {"this_property": ["r²SCAN+SOC single point with band energies (24 atoms, 24 k-points, with a search for the band edges over many further k-points): 88 s on 16 vCPUs (AMD EPYC)."]}}